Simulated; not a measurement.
{"material": "amorphous Be₂La₂O₅ on Si₃Ge", "family": "amorphous insulators on silicon, germanium and other cubic channels", "design": {"channel": "Si3Ge", "host": "La", "guest": "Be", "share": 0.5, "nitrogen": 0}, "what": "one periodic stack of amorphous Be₂La₂O₅ and Si₃Ge(001), with two interfaces", "formula": "Be28La28Ge24O86Si64", "method": "A stack is periodic, with two abrupt interfaces on Si₃Ge(001), and has no native oxide, interlayer, hydrogen or fixed charge. The insulator has just enough extra anions to take the electrons of the faces' cut bonds. The channel is an unstrained, ordered cell of eight atoms, and not a random alloy. The insulator was melted and quenched between the faces by the learned potential PET-MAD, with every mass set to 25 u, under restraints that keep the channel whole, its back bonds free of anions, the anions apart and the film unpolarised. Then r²SCAN relaxed it for up to about eight steps at one k-point, with the channel's inner planes held, and lined up the two sides by the potentials at their atoms. The insulator's edges are medians over 6 cells of the glass alone, which PET-MAD quenched and r²SCAN relaxed. They are from PBE0 with 1/ε∞ of exact exchange, in one snapshot of PET-MAD's zero-point and 300 K vibrations. The channel's edges are HSE06's at r²SCAN's lattice, with the valence edge raised as spin–orbit coupling raises r²SCAN's. The code is our DFT code, but for the channel's lattice and spin–orbit shift and the glass's ε∞, which are VASP's.", "check_against_measurements": {"summary": "This method failed its check, against internal photoemission from one group on 12 channels and photoemission from seven groups on silicon. Between channels, a change in the insulator's conduction edge over the channel's valence edge was 0.68 eV off (root mean square), where 0.5 was allowed and predicting no change gives 0.70. A change of insulator was 0.69 eV off for electrons, against 0.64, and 0.87 for holes, against 0.92. Without silica, both were about twice as far off as predicting no change. Against internal photoemission, the conduction edges of insulators other than silica lay 0.5 eV too low on silicon, on average, and 0.5 eV too high on germanium. Barriers for holes were 0.7 eV too high on average, and Al₂O₃'s and HfO₂'s on silicon 0.9 to 2.3 eV too high. Nine of the alloy channels weren't compared, SiGe among them. The channel's gap, which the barrier for electrons subtracts, is unchecked, as are the density, the permittivity and the bonds.", "properties": {}}, "caveats": ["The potential feels no long-range field, and it sets where the ions near the interface end up, and so the interface's dipole. Melting eight pairs again in r²SCAN moved their mean barriers by up to 0.7 eV, and the standard errors leave that out.", "A stack has a gap if r²SCAN gives it over 0.3 eV at its one k-point. The others are averaged in, and the mean is unsound if they are the majority.", "By our own rule, a cell is partly crystallised if its cations' strongest Bragg peak is over half a perfect crystal's. Glassy ones have 0.15 to 0.4 of it, and some lie between.", "The hybrid's gaps of these glasses can miss those of real films by about 2 eV either way. Silica's is 9.9 eV against a measured 8.9 (Afanas'ev and Stesmans, 2000)."], "against_photoemission": "This very pair wasn't compared. In the check's AlLaO₃ on Si, the insulator's conduction edge over the channel's valence edge is within 0.1 eV of one group's measured value, and the barrier for holes is 0.36 eV above what follows from that group's gap of the insulator. In the check's LaLuO₃ on Si, the insulator's conduction edge over the channel's valence edge is 0.12 eV below one group's measured value, and the barrier for holes is 0.21 eV above what follows from that group's gap of the insulator. In the check's LaScO₃ on Si, the insulator's conduction edge over the channel's valence edge is 0.18 eV below one group's measured value, and the barrier for holes is within 0.1 eV of what follows from that group's gap of the insulator. This design may miss by another amount.", "this_stack": {"electron_barrier_ev": 2.863, "hole_barrier_ev": 2.122, "r2scan_gap_at_one_k_point_ev": 1.085}, "mean_of_all_stacks": {"electron_barrier_ev": 2.441, "hole_barrier_ev": 2.543, "percent_with_a_gap": 100.0}, "partly_crystallised": false, "strongest_bragg_peak_of_the_cations": 0.162, "mean_atom_of_the_channel_faces": {"bonds_to_insulator_anions": 2.0, "bonds_to_insulator_cations": 0.0, "bonds_along_the_face": 0.0, "share_with_under_four_bonds": 0.0}, "largest_force_left_ev_angstrom": 0.108, "quench_ps": 13.8, "structure_from_learned_potential": {"lattice_angstrom": [[10.99, 0.0, 0.0], [0.0, 10.99, 0.0], [0.0, 0.0, 31.668]], "sites_fractional": [["Si", 0.0214, 0.0211, 0.4342], ["Si", 0.2378, 0.2182, 0.4351], ["Si", 0.9847, 0.4845, 0.436], ["Si", 0.278, 0.7604, 0.4339], ["Si", 0.4754, 0.9824, 0.4387], ["Si", 0.7775, 0.2828, 0.4357], ["Si", 0.5355, 0.5299, 0.4345], ["Si", 0.7516, 0.7375, 0.4295], ["Ge", 0.1281, 0.3704, 0.3951], ["Si", 0.378, 0.1198, 0.3906], ["Ge", 0.1267, 0.8701, 0.3933], ["Si", 0.3885, 0.6282, 0.3909], ["Ge", 0.6289, 0.3763, 0.3918], ["Si", 0.8825, 0.1359, 0.3934], ["Ge", 0.6266, 0.8813, 0.3941], ["Si", 0.8869, 0.6233, 0.3894], ["Si", 0.0033, 0.253, 0.3475], ["Ge", 0.25, 0.9982, 0.3467], ["Si", 0.0037, 0.7514, 0.347], ["Ge", 0.2538, 0.5008, 0.3494], ["Si", 0.5008, 0.2498, 0.3483], ["Ge", 0.7544, 0.0078, 0.3493], ["Si", 0.5048, 0.755, 0.347], ["Ge", 0.7532, 0.5027, 0.3462], ["Si", 0.1236, 0.1264, 0.3037], ["Si", 0.3764, 0.3736, 0.3037], ["Si", 0.1236, 0.6264, 0.3037], ["Si", 0.3764, 0.8736, 0.3037], ["Si", 0.6236, 0.1264, 0.3037], ["Si", 0.8764, 0.3736, 0.3037], ["Si", 0.6236, 0.6264, 0.3037], ["Si", 0.8764, 0.8736, 0.3037], ["Si", 0.9986, 0.0014, 0.2612], ["Si", 0.2514, 0.2486, 0.2612], ["Si", 0.9986, 0.5014, 0.2612], ["Si", 0.2514, 0.7486, 0.2612], ["Si", 0.4986, 0.0014, 0.2612], ["Si", 0.7514, 0.2486, 0.2612], ["Si", 0.4986, 0.5014, 0.2612], ["Si", 0.7514, 0.7486, 0.2612], ["Ge", 0.1236, 0.3736, 0.2179], ["Si", 0.3764, 0.1264, 0.2179], ["Ge", 0.1236, 0.8736, 0.2179], ["Si", 0.3764, 0.6264, 0.2179], ["Ge", 0.6236, 0.3736, 0.2179], ["Si", 0.8764, 0.1264, 0.2179], ["Ge", 0.6236, 0.8736, 0.2179], ["Si", 0.8764, 0.6264, 0.2179], ["Si", 0.9986, 0.2486, 0.1735], ["Ge", 0.2514, 0.0014, 0.1735], ["Si", 0.9986, 0.7486, 0.1735], ["Ge", 0.2514, 0.5014, 0.1735], ["Si", 0.4986, 0.2486, 0.1735], ["Ge", 0.7514, 0.0014, 0.1735], ["Si", 0.4986, 0.7486, 0.1735], ["Ge", 0.7514, 0.5014, 0.1735], ["Si", 0.1236, 0.1264, 0.1301], ["Si", 0.3764, 0.3736, 0.1301], ["Si", 0.1236, 0.6264, 0.1301], ["Si", 0.3764, 0.8736, 0.1301], ["Si", 0.6236, 0.1264, 0.1301], ["Si", 0.8764, 0.3736, 0.1301], ["Si", 0.6236, 0.6264, 0.1301], ["Si", 0.8764, 0.8736, 0.1301], ["Si", 0.9942, 0.0052, 0.0865], ["Si", 0.2465, 0.2509, 0.0864], ["Si", 0.0002, 0.4986, 0.0865], ["Si", 0.2454, 0.7545, 0.0887], ["Si", 0.4965, 0.0032, 0.0905], ["Si", 0.7481, 0.2495, 0.0883], ["Si", 0.4992, 0.502, 0.0884], ["Si", 0.7488, 0.749, 0.0871], ["Ge", 0.1179, 0.3671, 0.0393], ["Si", 0.3783, 0.1267, 0.047], ["Ge", 0.1143, 0.8745, 0.0433], ["Si", 0.3749, 0.631, 0.0488], ["Ge", 0.6127, 0.3654, 0.0454], ["Si", 0.8665, 0.128, 0.0431], ["Ge", 0.6122, 0.8738, 0.0474], ["Si", 0.872, 0.6221, 0.0442], ["Si", 0.9671, 0.2618, 0.997], ["Ge", 0.2685, 0.9891, 0.003], ["Si", 0.0122, 0.7232, 0.0017], ["Ge", 0.249, 0.5185, 0.0015], ["Si", 0.5048, 0.2299, 0.0003], ["Ge", 0.7148, 0.0137, 0.0014], ["Si", 0.4737, 0.7686, 0.0041], ["Ge", 0.7566, 0.4754, 0.0026], ["O", 0.7398, 0.2748, 0.9034], ["O", 0.1015, 0.106, 0.7745], ["O", 0.6838, 0.4362, 0.5947], ["O", 0.2275, 0.056, 0.9538], ["O", 0.1375, 0.1094, 0.4497], ["La", 0.8315, 0.0701, 0.8989], ["O", 0.4337, 0.2973, 0.9633], ["O", 0.1297, 0.6343, 0.9932], ["O", 0.5032, 0.8177, 0.7639], ["O", 0.911, 0.0313, 0.6923], ["O", 0.5361, 0.2185, 0.6753], ["La", 0.3236, 0.4792, 0.6999], ["La", 0.2665, 0.003, 0.5151], ["O", 0.7069, 0.3772, 0.6745], ["O", 0.5282, 0.6025, 0.58], ["La", 0.0226, 0.9281, 0.7413], ["O", 0.2979, 0.0325, 0.6388], ["Be", 0.0602, 0.7542, 0.8522], ["La", 0.3572, 0.7694, 0.8148], ["La", 0.4903, 0.2889, 0.5102], ["O", 0.881, 0.4672, 0.8949], ["O", 0.3894, 0.7239, 0.8904], ["O", 0.82, 0.2156, 0.7665], ["O", 0.1372, 0.8856, 0.6756], ["La", 0.7414, 0.4948, 0.7375], ["La", 0.2112, 0.7396, 0.9253], ["La", 0.3351, 0.2301, 0.8982], ["Be", 0.9514, 0.1278, 0.6567], ["O", 0.8154, 0.9773, 0.776], ["O", 0.966, 0.9723, 0.4787], ["O", 0.69, 0.4512, 0.807], ["O", 0.5021, 0.4934, 0.4825], ["Be", 0.5559, 0.0595, 0.8424], ["Be", 0.38, 0.9703, 0.606], ["O", 0.6807, 0.9739, 0.8564], ["O", 0.3733, 0.8711, 0.4508], ["O", 0.6939, 0.6912, 0.7478], ["La", 0.3018, 0.6708, 0.5877], ["O", 0.307, 0.2486, 0.4785], ["La", 0.5094, 0.3517, 0.8022], ["La", 0.0686, 0.5927, 0.7776], ["Be", 0.4059, 0.1787, 0.6918], ["O", 0.5341, 0.1362, 0.8875], ["O", 0.903, 0.4882, 0.6374], ["O", 0.4112, 0.0648, 0.7213], ["O", 0.0148, 0.1847, 0.9572], ["O", 0.8387, 0.0897, 0.6224], ["O", 0.6443, 0.6362, 0.4442], ["O", 0.4182, 0.8412, 0.6196], ["Be", 0.6015, 0.2589, 0.8935], ["O", 0.9301, 0.8525, 0.5452], ["Be", 0.5671, 0.729, 0.7341], ["Be", 0.1618, 0.5927, 0.4976], ["La", 0.971, 0.0777, 0.565], ["O", 0.5531, 0.1382, 0.7991], ["O", 0.6806, 0.9696, 0.6705], ["Be", 0.0719, 0.1606, 0.8223], ["O", 0.1663, 0.1401, 0.5505], ["O", 0.4906, 0.466, 0.6495], ["Be", 0.8754, 0.7643, 0.5845], ["O", 0.3194, 0.2661, 0.8144], ["La", 0.0301, 0.283, 0.7371], ["Be", 0.0908, 0.0765, 0.9413], ["La", 0.3475, 0.8649, 0.6954], ["O", 0.2388, 0.8626, 0.7624], ["O", 0.8573, 0.8385, 0.6288], ["La", 0.5042, 0.5511, 0.9159], ["Be", 0.9852, 0.3728, 0.6419], ["Be", 0.2188, 0.5339, 0.8529], ["O", 0.2755, 0.5636, 0.8083], ["O", 0.9255, 0.1298, 0.8351], ["O", 0.4987, 0.6815, 0.6936], ["O", 0.9744, 0.7588, 0.9545], ["O", 0.1823, 0.5507, 0.5427], ["Be", 0.1614, 0.9976, 0.6473], ["Be", 0.1182, 0.9867, 0.8722], ["La", 0.6602, 0.092, 0.7309], ["Be", 0.5635, 0.3611, 0.6836], ["O", 0.6341, 0.1413, 0.5461], ["O", 0.7087, 0.501, 0.9491], ["Be", 0.0566, 0.7947, 0.5598], ["O", 0.5251, 0.41, 0.7306], ["O", 0.1218, 0.6313, 0.8677], ["La", 0.0239, 0.6823, 0.6621], ["Be", 0.6748, 0.5807, 0.595], ["O", 0.5166, 0.3662, 0.88], ["Be", 0.7445, 0.2042, 0.5235], ["O", 0.7071, 0.2399, 0.478], ["O", 0.173, 0.1064, 0.8561], ["O", 0.0778, 0.3119, 0.8157], ["O", 0.9258, 0.7469, 0.8397], ["O", 0.4939, 0.0405, 0.4856], ["La", 0.5452, 0.8859, 0.9066], ["Be", 0.2076, 0.3371, 0.83], ["La", 0.9852, 0.4812, 0.5598], ["O", 0.4507, 0.3454, 0.5773], ["La", 0.635, 0.8229, 0.624], ["O", 0.1536, 0.8565, 0.8581], ["La", 0.8423, 0.663, 0.9048], ["O", 0.8675, 0.363, 0.979], ["O", 0.6535, 0.7155, 0.8779], ["Be", 0.5479, 0.0195, 0.5393], ["O", 0.2993, 0.2722, 0.6845], ["O", 0.1836, 0.8456, 0.5583], ["O", 0.3704, 0.8646, 0.9822], ["O", 0.9814, 0.7203, 0.7315], ["O", 0.7984, 0.7848, 0.476], ["O", 0.6011, 0.8875, 0.5489], ["La", 0.7283, 0.8091, 0.8077], ["Be", 0.8272, 0.9717, 0.6552], ["La", 0.6112, 0.7066, 0.5194], ["O", 0.5486, 0.7143, 0.9652], ["O", 0.0387, 0.5399, 0.4796], ["O", 0.8536, 0.2439, 0.5489], ["O", 0.8769, 0.3879, 0.4505], ["O", 0.3114, 0.5498, 0.951], ["O", 0.01, 0.6855, 0.5864], ["O", 0.2323, 0.6959, 0.4765], ["Be", 0.7965, 0.3938, 0.9247], ["O", 0.7353, 0.947, 0.951], ["Be", 0.8959, 0.8645, 0.4981], ["O", 0.238, 0.6373, 0.6537], ["La", 0.6796, 0.221, 0.6155], ["O", 0.0292, 0.9924, 0.9103], ["La", 0.3215, 0.0677, 0.7894], ["Be", 0.5556, 0.5859, 0.6638], ["La", 0.2555, 0.2366, 0.6087], ["La", 0.8614, 0.3538, 0.8328], ["O", 0.6857, 0.6083, 0.6466], ["O", 0.9217, 0.4556, 0.7708], ["Be", 0.8537, 0.103, 0.7932], ["O", 0.6048, 0.1292, 0.9846], ["O", 0.0888, 0.373, 0.6085], ["O", 0.2377, 0.4075, 0.8719], ["O", 0.761, 0.6751, 0.5703], ["Be", 0.7575, 0.4718, 0.6411], ["O", 0.418, 0.0415, 0.5656], ["O", 0.4398, 0.9566, 0.8437], ["O", 0.0743, 0.0939, 0.6312], ["O", 0.9546, 0.2672, 0.6703], ["Be", 0.5238, 0.4531, 0.5988], ["O", 0.1274, 0.4768, 0.7222]]}, "structure_after_r2scan": {"lattice_angstrom": [[10.99, 0.0, 0.0], [0.0, 10.99, 0.0], [0.0, 0.0, 31.668]], "sites_fractional": [["Si", 0.0194, 0.0206, 0.4328], ["Si", 0.2356, 0.2168, 0.4341], ["Si", 0.9791, 0.4844, 0.434], ["Si", 0.2728, 0.7587, 0.4323], ["Si", 0.4709, 0.9797, 0.4375], ["Si", 0.7713, 0.2831, 0.4337], ["Si", 0.5322, 0.5274, 0.4331], ["Si", 0.7478, 0.734, 0.4275], ["Ge", 0.1261, 0.3702, 0.395], ["Si", 0.3764, 0.1195, 0.3901], ["Ge", 0.1231, 0.8692, 0.3921], ["Si", 0.3859, 0.6276, 0.3903], ["Ge", 0.6238, 0.3748, 0.39], ["Si", 0.8799, 0.1357, 0.3929], ["Ge", 0.6241, 0.8803, 0.3937], ["Si", 0.8845, 0.6234, 0.3876], ["Si", 0.0022, 0.2524, 0.3471], ["Ge", 0.2491, 0.9973, 0.3462], ["Si", 0.0022, 0.7507, 0.3458], ["Ge", 0.2524, 0.5, 0.3489], ["Si", 0.4983, 0.2476, 0.3472], ["Ge", 0.7534, 0.0067, 0.3488], ["Si", 0.5035, 0.7538, 0.3466], ["Ge", 0.7513, 0.5014, 0.3454], ["Si", 0.1236, 0.1264, 0.3037], ["Si", 0.3764, 0.3736, 0.3037], ["Si", 0.1236, 0.6264, 0.3037], ["Si", 0.3764, 0.8736, 0.3037], ["Si", 0.6236, 0.1264, 0.3037], ["Si", 0.8764, 0.3736, 0.3037], ["Si", 0.6236, 0.6264, 0.3037], ["Si", 0.8764, 0.8736, 0.3037], ["Si", 0.9986, 0.0014, 0.2612], ["Si", 0.2514, 0.2486, 0.2612], ["Si", 0.9986, 0.5014, 0.2612], ["Si", 0.2514, 0.7486, 0.2612], ["Si", 0.4986, 0.0014, 0.2612], ["Si", 0.7514, 0.2486, 0.2612], ["Si", 0.4986, 0.5014, 0.2612], ["Si", 0.7514, 0.7486, 0.2612], ["Ge", 0.1236, 0.3736, 0.2179], ["Si", 0.3764, 0.1264, 0.2179], ["Ge", 0.1236, 0.8736, 0.2179], ["Si", 0.3764, 0.6264, 0.2179], ["Ge", 0.6236, 0.3736, 0.2179], ["Si", 0.8764, 0.1264, 0.2179], ["Ge", 0.6236, 0.8736, 0.2179], ["Si", 0.8764, 0.6264, 0.2179], ["Si", 0.9986, 0.2486, 0.1735], ["Ge", 0.2514, 0.0014, 0.1735], ["Si", 0.9986, 0.7486, 0.1735], ["Ge", 0.2514, 0.5014, 0.1735], ["Si", 0.4986, 0.2486, 0.1735], ["Ge", 0.7514, 0.0014, 0.1735], ["Si", 0.4986, 0.7486, 0.1735], ["Ge", 0.7514, 0.5014, 0.1735], ["Si", 0.1236, 0.1264, 0.1301], ["Si", 0.3764, 0.3736, 0.1301], ["Si", 0.1236, 0.6264, 0.1301], ["Si", 0.3764, 0.8736, 0.1301], ["Si", 0.6236, 0.1264, 0.1301], ["Si", 0.8764, 0.3736, 0.1301], ["Si", 0.6236, 0.6264, 0.1301], ["Si", 0.8764, 0.8736, 0.1301], ["Si", 0.9959, 0.0037, 0.0863], ["Si", 0.2479, 0.2493, 0.0864], ["Si", 0.0019, 0.4969, 0.086], ["Si", 0.246, 0.7543, 0.0884], ["Si", 0.4988, 0.0019, 0.0902], ["Si", 0.7487, 0.2491, 0.0881], ["Si", 0.5009, 0.5012, 0.0884], ["Si", 0.7501, 0.7477, 0.0868], ["Ge", 0.1209, 0.3647, 0.0386], ["Si", 0.3818, 0.1274, 0.0469], ["Ge", 0.1174, 0.8755, 0.042], ["Si", 0.3775, 0.6312, 0.0489], ["Ge", 0.6161, 0.3674, 0.0444], ["Si", 0.8674, 0.1255, 0.0431], ["Ge", 0.6154, 0.873, 0.0467], ["Si", 0.8743, 0.6217, 0.0433], ["Si", 0.971, 0.256, 0.997], ["Ge", 0.2762, 0.9879, 0.0027], ["Si", 0.0154, 0.7234, 0.001], ["Ge", 0.2491, 0.5193, 0.0031], ["Si", 0.5086, 0.231, 0.9996], ["Ge", 0.7159, 0.0145, 0.0006], ["Si", 0.4775, 0.7666, 0.0036], ["Ge", 0.7643, 0.4714, 0.0012], ["O", 0.7457, 0.2662, 0.9026], ["O", 0.1089, 0.0913, 0.7729], ["O", 0.6818, 0.42, 0.5955], ["O", 0.2368, 0.0561, 0.9535], ["O", 0.1363, 0.1072, 0.4477], ["La", 0.8443, 0.0673, 0.899], ["O", 0.4418, 0.2988, 0.9615], ["O", 0.1313, 0.6328, 0.9924], ["O", 0.4647, 0.812, 0.7554], ["O", 0.8868, 0.0257, 0.6883], ["O", 0.5155, 0.214, 0.6816], ["La", 0.3307, 0.485, 0.701], ["La", 0.2636, 0.9966, 0.5161], ["O", 0.7046, 0.3532, 0.6764], ["O", 0.5315, 0.5899, 0.5804], ["La", 0.0185, 0.9193, 0.7347], ["O", 0.2858, 0.022, 0.634], ["Be", 0.0697, 0.7503, 0.8525], ["La", 0.3503, 0.7552, 0.8133], ["La", 0.488, 0.2829, 0.5098], ["O", 0.8891, 0.4565, 0.8936], ["O", 0.396, 0.7091, 0.8893], ["O", 0.8472, 0.208, 0.7651], ["O", 0.1272, 0.8701, 0.671], ["La", 0.7538, 0.5014, 0.7356], ["La", 0.2216, 0.7343, 0.9253], ["La", 0.3422, 0.224, 0.8969], ["Be", 0.9437, 0.1274, 0.656], ["O", 0.8301, 0.9727, 0.7745], ["O", 0.9639, 0.9674, 0.4762], ["O", 0.7073, 0.4368, 0.8028], ["O", 0.5013, 0.4888, 0.481], ["Be", 0.5709, 0.0504, 0.839], ["Be", 0.3788, 0.9649, 0.604], ["O", 0.6956, 0.9741, 0.8555], ["O", 0.3659, 0.8714, 0.4484], ["O", 0.6707, 0.688, 0.7533], ["La", 0.3051, 0.6641, 0.5845], ["O", 0.3038, 0.2492, 0.4773], ["La", 0.5256, 0.3396, 0.8009], ["La", 0.0729, 0.6083, 0.7757], ["Be", 0.3836, 0.177, 0.696], ["O", 0.5365, 0.133, 0.8824], ["O", 0.8982, 0.4708, 0.6376], ["O", 0.3644, 0.0544, 0.7194], ["O", 0.0186, 0.1776, 0.9575], ["O", 0.8314, 0.1159, 0.6205], ["O", 0.6419, 0.6319, 0.4417], ["O", 0.4161, 0.8359, 0.6172], ["Be", 0.608, 0.2528, 0.8917], ["O", 0.9339, 0.8392, 0.5415], ["Be", 0.5508, 0.7236, 0.7331], ["Be", 0.1508, 0.5916, 0.4966], ["La", 0.9571, 0.0731, 0.5637], ["O", 0.5674, 0.1251, 0.7942], ["O", 0.6619, 0.991, 0.6589], ["Be", 0.0857, 0.1504, 0.8203], ["O", 0.1593, 0.1301, 0.5499], ["O", 0.4921, 0.4538, 0.65], ["Be", 0.8732, 0.7623, 0.583], ["O", 0.3319, 0.259, 0.8121], ["La", 0.0642, 0.286, 0.7357], ["Be", 0.0992, 0.0715, 0.942], ["La", 0.3369, 0.8512, 0.6926], ["O", 0.2036, 0.798, 0.7603], ["O", 0.8357, 0.8612, 0.6184], ["La", 0.5049, 0.5376, 0.9184], ["Be", 0.9806, 0.3579, 0.6414], ["Be", 0.2212, 0.5249, 0.8522], ["O", 0.2756, 0.5467, 0.8066], ["O", 0.9416, 0.1217, 0.8353], ["O", 0.5011, 0.6765, 0.6893], ["O", 0.9779, 0.7572, 0.9535], ["O", 0.1711, 0.5489, 0.5415], ["Be", 0.1513, 0.983, 0.643], ["Be", 0.1297, 0.9813, 0.872], ["La", 0.7002, 0.1021, 0.7263], ["Be", 0.5613, 0.3528, 0.6871], ["O", 0.6431, 0.1328, 0.5436], ["O", 0.7157, 0.494, 0.9477], ["Be", 0.0568, 0.7854, 0.5602], ["O", 0.5309, 0.4177, 0.7316], ["O", 0.1301, 0.6271, 0.8668], ["La", 0.0355, 0.6514, 0.6633], ["Be", 0.6793, 0.5663, 0.5959], ["O", 0.5265, 0.3637, 0.8787], ["Be", 0.7479, 0.2058, 0.5207], ["O", 0.6988, 0.2444, 0.476], ["O", 0.1877, 0.0981, 0.8547], ["O", 0.0936, 0.3007, 0.8135], ["O", 0.9365, 0.7428, 0.8385], ["O", 0.492, 0.0374, 0.4841], ["La", 0.5562, 0.8762, 0.9042], ["Be", 0.222, 0.3336, 0.8277], ["La", 0.9727, 0.4695, 0.5589], ["O", 0.4523, 0.3311, 0.5782], ["La", 0.6291, 0.8099, 0.6243], ["O", 0.1653, 0.8511, 0.8581], ["La", 0.8525, 0.6516, 0.9041], ["O", 0.8725, 0.3572, 0.9785], ["O", 0.6695, 0.7148, 0.877], ["Be", 0.5506, 0.0124, 0.537], ["O", 0.279, 0.2755, 0.689], ["O", 0.1852, 0.8358, 0.5563], ["O", 0.3755, 0.8626, 0.981], ["O", 0.9528, 0.7124, 0.7282], ["O", 0.7989, 0.7784, 0.4735], ["O", 0.5951, 0.8758, 0.5456], ["La", 0.743, 0.8074, 0.8083], ["Be", 0.809, 0.9841, 0.6464], ["La", 0.6188, 0.6943, 0.5194], ["O", 0.5515, 0.7089, 0.9651], ["O", 0.0286, 0.5396, 0.478], ["O", 0.8689, 0.2474, 0.5381], ["O", 0.8685, 0.3906, 0.4466], ["O", 0.3111, 0.5411, 0.9521], ["O", 0.0046, 0.6855, 0.59], ["O", 0.2248, 0.6916, 0.4739], ["Be", 0.8015, 0.3856, 0.9227], ["O", 0.7378, 0.9484, 0.9505], ["Be", 0.8983, 0.8563, 0.4955], ["O", 0.2486, 0.6302, 0.6508], ["La", 0.6386, 0.1992, 0.6169], ["O", 0.0425, 0.9874, 0.9102], ["La", 0.3336, 0.0582, 0.7898], ["Be", 0.5583, 0.574, 0.663], ["La", 0.2432, 0.2254, 0.6099], ["La", 0.8794, 0.3461, 0.8296], ["O", 0.69, 0.5913, 0.6476], ["O", 0.9364, 0.4545, 0.769], ["Be", 0.8776, 0.0956, 0.7924], ["O", 0.6064, 0.129, 0.9838], ["O", 0.0778, 0.3568, 0.6057], ["O", 0.2439, 0.3991, 0.8713], ["O", 0.7648, 0.6601, 0.5704], ["Be", 0.7547, 0.4463, 0.6414], ["O", 0.424, 0.0402, 0.565], ["O", 0.461, 0.9381, 0.8402], ["O", 0.0628, 0.0823, 0.6303], ["O", 0.9672, 0.2595, 0.6743], ["Be", 0.5248, 0.4417, 0.5993], ["O", 0.1275, 0.5005, 0.7156]]}, "definitions": "The barrier for holes is the channel's valence edge less the insulator's, and that for electrons is the insulator's conduction edge less the channel's. By our own rule, the glass's valence edge passes over one filled level for every 20 anions, which in oxides usually puts it 0.2 to 0.7 eV under the highest, and with nitrogen can put it further. Its conduction edge passes over up to as many empty levels that are spread over fewer than ten atoms.", "run_times": ["r²SCAN and HSE06 on the channel's crystal in our DFT code (8 atoms): 120 s on 16 vCPUs (Intel Xeon).", "melt, quench and vibrations of the glass with PET-MAD, 6 runs (108 atoms): 2,300 to 4,019 s each on 4 vCPUs (AMD EPYC).", "r²SCAN relaxation of the glass in our DFT code, 6 runs (108 atoms): 173 to 615 s each on 16 vCPUs (AMD EPYC, Intel Xeon).", "levels of the glass in our DFT code, once with HSE06 and twice with dielectric-dependent PBE0, 6 runs (108 atoms): 226 to 389 s each on 16 vCPUs (AMD EPYC, Intel Xeon).", "melt and quench of the insulator on the channel with PET-MAD, 10 runs (230 atoms): 471 to 2,095 s each on 16 vCPUs (AMD EPYC, Intel Xeon).", "r²SCAN relaxation of the stack in our DFT code, 10 runs (230 atoms): 203 to 580 s each on 16 vCPUs (Intel Xeon)."]}